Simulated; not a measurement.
{"material": "Hf0.5Zr0.5O2 with Sn on 37.5% of the cation sites, stress-free", "series": ["Hf0.5Zr0.5O2 with 12 X on cation sites, in a cell of 32 formula units, stress-free: the element X changes", "Hf0.5Zr0.5O2 with n Sn on cation sites, in a cell of 32 formula units, stress-free: the number n changes", "Fluorite oxides with 12 Sn on cation sites, in a cell of 32 formula units, stress-free: the host changes"], "method": "Plane-wave PAW DFT in our DFT code, with static nuclei, in a neutral periodic cell of 32 formula units, Sn12Hf10Zr10O64. Structures were searched with the learned potential PET-MAD, which also proposed the steps, and relaxed on r²SCAN+rVV10's forces at the k-point (¼, ¼, ¼). Values in r²SCAN, PBEsol and LDA are each relaxed again in that functional, on its own lattice, and HSE06's are single points on the r²SCAN+rVV10 structures. Energies, gaps and charges are taken on four k-points that include Γ, after a search for lower electronic states, which also tries spin in the main method, and in the others if the gap is narrow. A gap is between the last filled and the first empty level there, a defect's included. The smooth cutoff is centred at 570 eV, or 510 eV in HSE06. The cell's edges are free and its angles held, but for the monoclinic phase's own. The polar phase's long axis is a, its polar and spacer layers alternate along b, and its polar axis is c. Space groups are those of the pure oxides. Each phase was tested for a plateau by relaxing its atoms further, towards 0.001 eV/Å, and then its cell if they moved, and any fall of over 0.5 meV per formula unit was kept. The cations are in one fixed quasi-random arrangement. Coordinations are Hoppe's effective ones, with their weighted bond lengths. The search for the tetragonal phase leans against forms in which Hf and Zr lose their eighth bond, and of two searches for a sevenfold phase, one that keeps it whole is preferred to one that half collapses. Two cells' levels are lined up by the mean electrostatic potential at their O atoms. There is no vibrational, surface or interface energy.", "known_errors": ["The checks against measurements give mean differences, for r²SCAN+rVV10 unless another method is named. Our marks were set beforehand. A value's is in brackets, and changes between compositions or stresses have to be within 50% of their size, with 80% going the right way.", "The polar phase's lattice constants, against measured ones of HfO2 with Ce, Y or Zr and of ZrO2: 0.6% off on 16 values (mark 1%). This met our marks.", "The HSE06 gap, against a film of Hf0.5Zr0.5O2: 6% too high on 1 value (mark 10%). This met our marks.", "The tetragonal phase's energy over the monoclinic's at 0 K, against the heats of that change in hot HfO2 and ZrO2: 28% too high on 2 values (mark 30%); the change is 98% off. This missed our marks.", "Whether the dopants with which one lab found a high remanent polarisation (Y, La, Sr, Ba, Nd, Sm and Er) favour polar over monoclinic HfO2, at 6.25%, more than those with a low one (Al, Ga, In, Mg, Co and Ni): 42 of 42 pairs go the right way. This met our marks. The order within either group wasn't tested.", "Which way HfO2's phases move with more Y, Sr, Ba, Mg or Ce, against experiment: 5 of 6 go the right way. This met our marks. The wrong one is Mg's.", "Other dopants weren't checked, nor the effects of vacancies or strain.", "VASP's r²SCAN+rVV10 differs by 6% on 23 energies (of 36 meV per formula unit on average).", "In undoped crystals, on 33 energies (of 47 meV per formula unit on average), the differences from the RPA are 6% for r²SCAN+rVV10, 33% for r²SCAN, 13% for PBEsol, 35% for LDA and 50% for HSE06.", "A doped cell's stress-free phases are searched twice, the second time harder. So a lower form may remain.", "Another quasi-random arrangement of the dopants changed 84 energies between phases by 24% on average, and 28 meV per formula unit at most."], "doubts": ["Some of these results are doubtful; see the notes after them."], "energy_over_the_monoclinic_phase_meV_per_formula_unit": {"antipolar orthorhombic (Pbca)": {"r²SCAN+rVV10": 46.8, "PBEsol": 50.0, "LDA": 26.5, "HSE06": 104.6, "methods_agree_on_the_sign": "yes among these, but there is no value in r²SCAN"}, "tetragonal (P4₂/nmc)": {"r²SCAN+rVV10": 54.9, "PBEsol": 56.8, "LDA": 40.1, "HSE06": 76.5, "methods_agree_on_the_sign": "yes among these, but there is no value in r²SCAN"}, "non-polar orthorhombic (Pbcn)": {"r²SCAN+rVV10": -4.3, "PBEsol": 8.5, "LDA": 31.8, "HSE06": -30.2, "methods_agree_on_the_sign": "no among these, but there is no value in r²SCAN"}}, "lowest_of_these": {"r²SCAN+rVV10": "Pbcn", "PBEsol": "monoclinic", "LDA": "monoclinic", "HSE06": "Pbcn"}, "r²SCAN+rVV10_over_the_polar_phase_in_two_other_quasi_random_arrangements_searched_once_meV_per_formula_unit": ["no polar phase was found", "no polar phase was found"], "phases": {"polar orthorhombic (Pca2₁)": {"search": "PET-MAD relaxed 27 starts, of which 0 kept this phase, and r²SCAN+rVV10 refined 2.", "not_found": "In r²SCAN+rVV10 it relaxed to a structure nearer to the Pbcn phase. It ended 0.05 Å rms from the pure Pbcn phase, with 0 atoms over 0.7 Å from its sites, and 0% of the way to the antipolar phase. That end lies at -4.3 meV per formula unit from the monoclinic phase."}, "monoclinic (P2₁/c)": {"search": "PET-MAD relaxed 51 starts, of which 49 kept this phase, and r²SCAN+rVV10 refined 2.", "r²SCAN+rVV10": {"a_b_c_A": [5.472, 5.141, 5.026], "angles_deg": [90.0, 90.0, 95.2], "volume_per_cation_site_A3": 35.19, "by_element": {"Sn": {"coordination": 5.9, "bond_A": 2.07, "bader_charge_e": 2.6}, "Hf": {"coordination": 6.0, "bond_A": 2.097, "bader_charge_e": 2.73}, "Zr": {"coordination": 6.0, "bond_A": 2.11, "bader_charge_e": 2.69}, "O": {"coordination": 3.0, "bond_A": 2.095, "bader_charge_e": -1.34}}}, "PBEsol": {"a_b_c_A": [5.444, 5.141, 5.056], "angles_deg": [90.0, 90.0, 96.3]}, "LDA": {"a_b_c_A": [5.373, 5.098, 5.034], "angles_deg": [90.0, 90.0, 96.8]}, "gap_eV": {"r²SCAN+rVV10": 3.84, "PBEsol": 3.02, "LDA": 3.1, "HSE06": 4.89}}, "antipolar orthorhombic (Pbca)": {"search": "PET-MAD relaxed 51 starts, of which 51 kept this phase, and r²SCAN+rVV10 refined 2.", "r²SCAN+rVV10": {"a_b_c_A": [5.215, 5.004, 5.062], "volume_per_cation_site_A3": 33.02, "by_element": {"Sn": {"coordination": 6.8, "bond_A": 2.13, "bader_charge_e": 2.6}, "Hf": {"coordination": 6.9, "bond_A": 2.135, "bader_charge_e": 2.73}, "Zr": {"coordination": 6.8, "bond_A": 2.147, "bader_charge_e": 2.69}, "O": {"coordination": 3.5, "bond_A": 2.135, "bader_charge_e": -1.33}}}, "r²SCAN": {"a_b_c_A": [5.225, 5.018, 5.076]}, "PBEsol": {"a_b_c_A": [5.221, 5.011, 5.067]}, "LDA": {"a_b_c_A": [5.179, 4.971, 5.024]}, "gap_eV": {"r²SCAN+rVV10": 3.55, "r²SCAN": 3.49, "PBEsol": 2.8, "LDA": 2.97, "HSE06": 4.57}}, "tetragonal (P4₂/nmc)": {"search": "PET-MAD relaxed 75 starts, of which 61 kept this phase, and r²SCAN+rVV10 refined 6.", "r²SCAN+rVV10": {"a_b_c_A": [5.35, 5.063, 5.062], "volume_per_cation_site_A3": 34.28, "by_element": {"Sn": {"coordination": 5.7, "bond_A": 2.062, "bader_charge_e": 2.59}, "Hf": {"coordination": 5.9, "bond_A": 2.105, "bader_charge_e": 2.74}, "Zr": {"coordination": 6.2, "bond_A": 2.137, "bader_charge_e": 2.7}, "O": {"coordination": 3.0, "bond_A": 2.099, "bader_charge_e": -1.34}}, "rms_shift_from_the_pure_phase_A": 0.27, "share_of_Hf_and_Zr_with_eight_bonds_of_those_that_vacancies_allow": 0.7}, "r²SCAN": {"a_b_c_A": [5.398, 5.072, 5.074]}, "PBEsol": {"a_b_c_A": [5.335, 5.067, 5.065]}, "LDA": {"a_b_c_A": [5.224, 5.03, 5.031]}, "gap_eV": {"r²SCAN+rVV10": 3.83, "r²SCAN": 3.82, "PBEsol": 3.07, "LDA": 3.17, "HSE06": 4.89}}, "non-polar orthorhombic (Pbcn)": {"search": "PET-MAD relaxed 51 starts, of which 51 kept this phase, and r²SCAN+rVV10 refined 2.", "r²SCAN+rVV10": {"a_b_c_A": [5.696, 4.888, 5.203], "volume_per_cation_site_A3": 36.21, "by_element": {"Sn": {"coordination": 5.9, "bond_A": 2.068, "bader_charge_e": 2.61}, "Hf": {"coordination": 5.8, "bond_A": 2.078, "bader_charge_e": 2.74}, "Zr": {"coordination": 5.8, "bond_A": 2.094, "bader_charge_e": 2.71}, "O": {"coordination": 2.9, "bond_A": 2.079, "bader_charge_e": -1.34}}}, "r²SCAN": {"a_b_c_A": [5.725, 4.891, 5.22]}, "PBEsol": {"a_b_c_A": [5.701, 4.898, 5.202]}, "LDA": {"a_b_c_A": [5.613, 4.885, 5.146]}, "gap_eV": {"r²SCAN+rVV10": 3.92, "r²SCAN": 3.89, "PBEsol": 3.15, "LDA": 3.31, "HSE06": 5.01}}}, "r²SCAN+rVV10_structure_of_the_polar_start's_end": {"cell_A": [[11.384, 0.0, 0.0], [0.0, 9.78, 0.0], [0.0, 0.0, 10.402]], "fractional_positions": {"Sn": "0.0368 0.0010 0.0189; 0.0369 0.0036 0.5170; 0.9595 0.2489 0.2705; 0.2097 0.4965 0.2727; 0.4655 0.2555 0.2747; 0.5432 0.5027 0.5198; 0.4625 0.7459 0.7673; 0.7867 0.2486 0.0182; 0.7139 0.5016 0.2698; 0.7142 0.5021 0.7701; 0.7878 0.7494 0.0201; 0.7881 0.7519 0.5195", "Hf": "0.9648 0.2461 0.7674; 0.0300 0.4986 0.5209; 0.9671 0.7528 0.2702; 0.2863 0.2537 0.5237; 0.2814 0.7451 0.5143; 0.4691 0.2504 0.7725; 0.5350 0.5002 0.0200; 0.4651 0.7475 0.2667; 0.7132 0.9941 0.7733; 0.7807 0.2476 0.5231", "Zr": "0.0283 0.4969 0.0205; 0.9704 0.7531 0.7695; 0.2214 0.0029 0.2691; 0.2224 0.0011 0.7681; 0.2822 0.2549 0.0230; 0.2156 0.4996 0.7687; 0.2789 0.7466 0.0191; 0.5292 0.9993 0.0212; 0.5306 0.9969 0.5204; 0.7157 0.0006 0.2683", "O": "0.1759 0.1110 0.1058; 0.0722 0.1153 0.3547; 0.1747 0.1162 0.6068; 0.0725 0.1131 0.8574; 0.0757 0.3791 0.1842; 0.1796 0.3904 0.4379; 0.0721 0.3855 0.6818; 0.1747 0.3863 0.9314; 0.1774 0.6067 0.1097; 0.0731 0.6127 0.3574; 0.1722 0.6161 0.6085; 0.0754 0.6152 0.8627; 0.0736 0.8857 0.1785; 0.1731 0.8870 0.4297; 0.0721 0.8910 0.6779; 0.1714 0.8846 0.9266; 0.4264 0.1401 0.1152; 0.3262 0.1409 0.3610; 0.4230 0.1328 0.6147; 0.3253 0.1375 0.8632; 0.3265 0.3681 0.1881; 0.4324 0.3646 0.4396; 0.3251 0.3618 0.6862; 0.4273 0.3644 0.9338; 0.4276 0.6379 0.1032; 0.3211 0.6345 0.3526; 0.4266 0.6327 0.6034; 0.3257 0.6350 0.8556; 0.3243 0.8643 0.1764; 0.4210 0.8626 0.4270; 0.3231 0.8579 0.6776; 0.4235 0.8635 0.9259; 0.6764 0.1160 0.1051; 0.5731 0.1169 0.3601; 0.6743 0.1110 0.6103; 0.5719 0.1103 0.8580; 0.5762 0.3870 0.1838; 0.6806 0.3896 0.4328; 0.5765 0.3872 0.6819; 0.6772 0.3848 0.9310; 0.6779 0.6144 0.1075; 0.5733 0.6129 0.3552; 0.6786 0.6164 0.6069; 0.5741 0.6126 0.8556; 0.5707 0.8886 0.1846; 0.6750 0.8845 0.4341; 0.5704 0.8833 0.6847; 0.6754 0.8824 0.9368; 0.9246 0.1339 0.1073; 0.8216 0.1400 0.3572; 0.9245 0.1341 0.6056; 0.8196 0.1369 0.8549; 0.8267 0.3681 0.1795; 0.9284 0.3600 0.4332; 0.8243 0.3667 0.6813; 0.9261 0.3580 0.9316; 0.9273 0.6395 0.1086; 0.8245 0.6355 0.3582; 0.9261 0.6391 0.6068; 0.8259 0.6327 0.8598; 0.8210 0.8602 0.1833; 0.9244 0.8681 0.4316; 0.8204 0.8608 0.6835; 0.9235 0.8673 0.9326"}}, "notes_on_the_results": {"doubts": ["The cell that is listed as the monoclinic phase is strongly distorted, and lies 31% of the way to another variant of itself.", "In r²SCAN, the monoclinic phase relaxed to a structure nearer to the Pbcn phase. It ended 0.05 Å rms from the pure Pbcn phase, with 0 atoms over 0.7 Å from its sites, and 0% of the way to the monoclinic phase."]}, "run_times": ["one phase's search with PET-MAD, and its r²SCAN+rVV10 relaxations in our DFT code, 20 runs (96 atoms): 102 to 1,799 s each on 8 vCPUs (AMD EPYC, Intel Xeon).", "tighter r²SCAN+rVV10 relaxations of the phases in our DFT code, 11 runs (96 atoms): 43 to 161 s each on 8 vCPUs (AMD EPYC, Intel Xeon).", "r²SCAN+rVV10 single points in our DFT code, with a search for lower electronic states and Bader charges (96 atoms): 659 s on 16 vCPUs (Intel Xeon 6975P-C).", "the phases, bands and saddle relaxed again in r²SCAN, in our DFT code, with steps from PET-MAD (96 atoms): 280 s on 8 vCPUs (AMD EPYC).", "tighter r²SCAN relaxations of the phases in our DFT code (96 atoms): 367 s on 8 vCPUs (Intel Xeon).", "r²SCAN single points in our DFT code, with a search for lower electronic states (96 atoms): 274 s on 8 vCPUs (AMD EPYC).", "the phases, bands and saddle relaxed again in PBEsol, in our DFT code, with steps from PET-MAD (96 atoms): 507 s on 8 vCPUs (Intel Xeon).", "tighter PBEsol relaxations of the phases in our DFT code (96 atoms): 156 s on 8 vCPUs (AMD EPYC).", "PBEsol single points in our DFT code, with a search for lower electronic states (96 atoms): 210 s on 8 vCPUs (Intel Xeon).", "the phases, bands and saddle relaxed again in LDA, in our DFT code, with steps from PET-MAD (96 atoms): 228 s on 8 vCPUs (AMD EPYC).", "tighter LDA relaxations of the phases in our DFT code (96 atoms): 163 s on 8 vCPUs (AMD EPYC).", "LDA single points in our DFT code, with a search for lower electronic states (96 atoms): 117 s on 8 vCPUs (Intel Xeon).", "HSE06 single points in our DFT code, with a search for lower electronic states (96 atoms): 35 s on one H100."]}